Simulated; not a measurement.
{"formula": "KAgSbBr5", "space_group": "C2/c", "property": "Mössbauer parameters", "of": {"nucleus": "121Sb"}, "method": {"name": "r²SCAN+rVV10", "program": "dft", "known_error": "In our tests its isomer shifts missed 16 measured ones by 0.5 mm/s on average, and its quadrupole couplings missed 83 measured ones of various elements, three of them Sb's, by 10% in the median."}, "notes": ["The parameters are for atoms at rest. Velocities are for the γ ray of 37.13 keV. The coupling is eQVzz, for the ground level's tabulated quadrupole moment Q of −543 mb (Stone, IAEA, INDC(NDS)-0833, 2021).", "The isomer shift is against InSb, from the density at the nucleus by a straight line that is fitted to the measured shifts of 16 sites. In our tests that line put InSb itself at +0.47 mm/s, and not at zero. How well it ranks similar crystals hasn't been tested.", "Spin–orbit coupling is left out, which can move the gradients at and beside Sb. In our tests it moved some heavy elements' by next to nothing, and Bi's in Bi₂Se₃ by over half.", "The remaining notes are on the crystal's structure and ground state.", "r²SCAN+rVV10 puts Cu's and Ag's filled d levels too high, so such a compound's gap is typically 1 to 2 eV too narrow, and can close.", "With spin–orbit coupling a gap in r²SCAN+rVV10 is usually too narrow, so it needn't be nearer the real one than the gap without."], "values": {"sites": {"Sb": {"isomer_shift_mm_per_s": -9.6, "quadrupole_coupling_mm_per_s": -2.69, "Vzz_1e21_V_per_m2": 6.13, "asymmetry": 0.51, "Vzz_axis": "at 86° to its shortest bond (to Br)"}}}, "structure": {"cell": {"a": 8.85, "b": 12.53, "c": 10.163, "beta": 108.91}, "sites": [["K", "4e", 0, 0.3702, 0.25], ["Ag", "4e", 0, 0.6748, 0.25], ["Sb", "4a", 0, 0, 0], ["Br", "4e", 0, 0.0973, 0.25], ["Br", "8f", 0.1321, 0.1955, 0.6109], ["Br", "8f", 0.1861, 0.4324, 0.9703]], "relaxed_in": "r²SCAN+rVV10", "starting_structure": "a calculated one from the Alexandria database"}, "ground_state": {"method": "r²SCAN+rVV10", "program": "dft", "energy_above_hull_meV_per_atom": 57, "magnetic_order": "none"}, "notes_on_the_results": {"notes": ["By Löwdin's projections, Sb's valence shell holds 1.96 s and 2.11 p electrons, of which the p orbital along the axis of Vzz holds 0.68 electrons, and the two across it 0.72 each on average. These counts move charge from anions to cations, so they compare only between sites with like neighbours, and to about 0.03 electron. In our tests an imbalance of under 0.2 electron followed the gradient poorly. In a few test crystals an s electron was worth about −19 mm/s of shift, and a p electron +1."]}, "run_times": {"this_property": ["r²SCAN+rVV10 single point with electric field gradients (16 atoms, 84 k-points): 13 s on 16 vCPUs (Intel Xeon).", "r²SCAN+rVV10 single point (16 atoms, 84 k-points): 11 s on 16 vCPUs (AMD EPYC).", "Together these used 6.4 vCPU-minutes."]}}